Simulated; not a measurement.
{"formula": "C17H20O", "space_group": "Cc", "property": "refractive index and optical absorption", "method": {"name": "r²SCAN+rVV10 by independent particles, moved to HSE06's gap, without excitons, local fields, phonons or spin–orbit coupling", "program": "dft", "known_error": "In our tests on three crystals of molecules or rare-gas atoms the refractive index was 6 to 9% too high, partly because their relaxed cells are denser than the measured ones."}, "notes": ["Local fields, which are strong in a molecule or a molecular ion, would lower the index most along its bonds, and can halve the birefringence, though they hardly changed a carbonate's.", "The onsets rest on HSE06's gap, which is too narrow in such crystals, and leave out excitons, which lower a real edge and so take back much of that error, or reverse it. In our two tests, that gap lay 0.3 and 0.4 eV above the measured edge of absorption.", "Coordinates of k are in the reciprocal axes of the conventional cell.", "The remaining notes are on the crystal's structure and ground state.", "In a crystal of molecules, the gap in r²SCAN+rVV10 was typically 35 to 45% narrower than by G₀W₀ in our tests."], "structure": {"cell": {"a": 16.682, "b": 10.108, "c": 7.537, "beta": 92.32}, "sites": [["C", "4a", 0, 0.02, 0], ["C", "4a", 0.0147, 0.2752, 0.862], ["C", "4a", 0.0242, 0.3932, 0.7431], ["C", "4a", 0.0686, 0.2165, 0.1767], ["C", "4a", 0.0733, 0.0959, 0.0616], ["C", "4a", 0.0845, 0.2298, 0.9783], ["C", "4a", 0.1332, 0.2412, 0.3179], ["C", "4a", 0.1657, 0.2724, 0.925], ["C", "4a", 0.1939, 0.3983, 0.9715], ["C", "4a", 0.2135, 0.1917, 0.8224], ["C", "4a", 0.2671, 0.4435, 0.915], ["C", "4a", 0.2869, 0.2369, 0.7648], ["C", "4a", 0.3137, 0.3631, 0.8104], ["C", "4a", 0.3667, 0.2413, 0.2805], ["C", "4a", 0.3729, 0.1006, 0.21], ["C", "4a", 0.4434, 0.2857, 0.3705], ["C", "4a", 0.4516, 0.0828, 0.1172], ["H", "4a", 0.0119, 0.0305, 0.3751], ["H", "4a", 0.0086, 0.2472, 0.2097], ["H", "4a", 0.0363, 0.4819, 0.8241], ["H", "4a", 0.0779, 0.3799, 0.6659], ["H", "4a", 0.1178, 0.195, 0.4434], ["H", "4a", 0.1271, 0.0359, 0.0807], ["H", "4a", 0.1423, 0.3468, 0.3432], ["H", "4a", 0.1579, 0.4609, 0.0542], ["H", "4a", 0.1906, 0.2006, 0.2794], ["H", "4a", 0.1928, 0.0927, 0.7879], ["H", "4a", 0.2887, 0.4596, 0.4543], ["H", "4a", 0.3233, 0.1734, 0.6845], ["H", "4a", 0.3194, 0.249, 0.3765], ["H", "4a", 0.3218, 0.0796, 0.1187], ["H", "4a", 0.3496, 0.3101, 0.173], ["H", "4a", 0.3704, 0.3988, 0.7642], ["H", "4a", 0.3703, 0.0303, 0.3201], ["H", "4a", 0.4556, -0.0166, 0.0611], ["H", "4a", 0.4529, 0.1528, 0.0058], ["H", "4a", 0.4824, 0.4457, 0.0964], ["O", "4a", 0.4316, 0.3963, 0.4725]], "relaxed_in": "r²SCAN+rVV10", "starting_structure": "a measured one from the Crystallography Open Database"}, "values": {"refractive_index_at_long_wavelengths": 1.7, "electronic_permittivity": 2.89, "refractive_index_at_589_nm": 1.73, "refractive_index_at_589_nm_by_polarisation": {"at 20° from c": 1.64, "along b": 1.75, "at 18° from a": 1.8}, "birefringence_at_long_wavelengths": 0.138, "birefringence_at_589_nm": 0.156, "abbe_number": 34, "onset_of_direct_absorption_at_1_per_μm_eV": 4.56, "onset_above_band_gap_eV": 0.05, "onset_of_direct_absorption_at_10_per_μm_eV": 5.6, "direct_absorption_at_589_nm_per_μm": 0, "efficiency_of_an_ideal_solar_cell_0.5_μm_thick_by_direct_absorption_percent": 0.0}, "ground_state": {"method": "r²SCAN+rVV10", "program": "dft", "energy_above_hull_meV_per_atom": 155, "magnetic_order": "none"}, "notes_on_the_results": {"notes": ["Every transition is moved up by 0.93 eV, which makes the least direct gap 4.56 eV, as in HSE06. The band gap in HSE06 is 4.51 eV, and without phonons nothing is absorbed between the two.", "The transition across r²SCAN+rVV10's least direct gap, at a point near k = (0.33, 0.31, 0.25), is weak: its Kane energy 2|p|²/m is 0.06 eV, as a mean over polarisations. The first transition at that point whose mean Kane energy is 1 eV or more lies 1.16 eV higher.", "The polarisations' onsets lie close together: their spread, from where one reaches 1 per μm to where all do, is 0.03 eV.", "Up to 12 eV, the mean ε₂, smoothed by 0.1 eV, has peaks of 5.1 at 6.1 eV and 1.3 at 7.8 eV."]}, "run_times": {"this_property": ["HSE06 single point with band energies (76 atoms, 9 k-points, bands at 7 k-points): 75 s on 16 vCPUs (Intel Xeon).", "r²SCAN+rVV10 single point with independent-particle optics (76 atoms, 30 k-points, 15-point k-mesh for the optics, 260 bands, k·p interpolation between the k-points): 77 s on 16 vCPUs (Intel Xeon).", "r²SCAN+rVV10 single point with independent-particle optics (76 atoms, 30 k-points, 1 k-point for the optics, 109 empty bands): 51 s on 16 vCPUs (Intel Xeon).", "Together these used 54 vCPU-minutes."]}}